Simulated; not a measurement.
{"formula": "BaSnO3", "space_group": "R-3m", "property": "refractive index and optical absorption", "method": {"name": "r²SCAN by independent particles, moved to HSE06's gap, without excitons, local fields, phonons or spin–orbit coupling", "program": "dft", "known_error": "In our tests on 54 crystals with direct gaps over 1.2 eV, it missed the refractive index measured below the gap by 3% on average, while Abbe numbers were about a quarter too high, and absorption near the edge was often only half the measured."}, "notes": ["The onsets share the error of HSE06's gap. In our tests on 31 oxides and halides of Zn, Cd, Ga, In, Ge, Sn or Sb, HSE06's gap was nearly always narrower than the measured one, by 0.55 eV on average.", "The remaining notes are on the crystal's structure and ground state.", "The gap in r²SCAN is typically 20 to 30% too narrow, by our tests."], "structure": {"cell": {"a": 5.927, "c": 22.816}, "sites": [["Ba", "3a", 0, 0, 0], ["Ba", "6c", 0, 0, 0.2131], ["Sn", "3b", 0, 0, 0.5], ["Sn", "6c", 0, 0, 0.3797], ["O", "9e", 0.5, 0, 0], ["O", "18h", 0.1545, 0.8455, 0.5584]], "relaxed_in": "r²SCAN", "starting_structure": "a calculated one from the Open Quantum Materials Database"}, "values": {"refractive_index_at_long_wavelengths": 1.91, "electronic_permittivity": 3.66, "refractive_index_at_589_nm": 1.95, "refractive_index_at_589_nm_by_polarisation": {"across c": 1.94, "along c": 1.96}, "birefringence_at_long_wavelengths": 0.024, "birefringence_at_589_nm": 0.025, "abbe_number": 38, "onset_of_direct_absorption_at_1_per_μm_eV": 4.72, "onset_above_band_gap_eV": 0.73, "onset_of_direct_absorption_at_10_per_μm_eV": 5.51, "direct_absorption_at_589_nm_per_μm": 0, "efficiency_of_an_ideal_solar_cell_0.5_μm_thick_by_direct_absorption_percent": 0.0}, "measured": ["Measured on BaSnO3 (cubic perovskite, Pm-3m): electronic permittivity 3.3 (single crystal).", "Measured on BaSnO3 (cubic perovskite, Pm-3m): electronic permittivity 4.3 (single crystal, 300 K, spectroscopic ellipsometry).", "Measured on BaSnO3 (cubic perovskite, Pm-3m): refractive index 1.92 (single crystal, at 1800 nm).", "Measured on BaSnO3 (Pm-3m): refractive index 1.94 (single crystal, at 1000 nm, melt-grown).", "Measured on BaSnO3 (Pm-3m): refractive index 2.07.", "Measured on BaSnO3 (cubic perovskite, Pm-3m): refractive index 1.94 (single crystal, at 1000 nm).", "Measured on BaSnO3 (cubic perovskite, Pm-3m): refractive index 2.2 (single crystal, at 400 nm)."], "ground_state": {"method": "r²SCAN", "program": "dft", "energy_above_hull_meV_per_atom": 114, "magnetic_order": "none"}, "notes_on_the_results": {"notes": ["Every transition is moved up by 0.94 eV, which makes the least direct gap 4.10 eV, as in HSE06. The band gap in HSE06 is 3.99 eV, and without phonons nothing is absorbed between the two.", "The transition across r²SCAN's least direct gap, at Γ, is forbidden or nearly so: its Kane energy 2|p|²/m is under 0.01 eV. The first transition at that point whose mean Kane energy is 1 eV or more lies 0.67 eV higher.", "Direct absorption that is under 1 per μm, but can still matter in a thick piece, begins at the least direct gap of 4.10 eV.", "Some polarisation reaches 1 per μm at 4.43 eV, and at 5.00 eV all of them do, a spread of 0.57 eV. By axis, it is first reached at 4.43 eV across c and 5.00 eV along c.", "Up to 11 eV, the mean ε₂, smoothed by 0.1 eV, has peaks of 3.9 at 7.7 eV and 4.8 at 9.0 eV.", "The remaining notes are on the crystal's structure and ground state.", "The crystal lies 114 meV per atom above another structure of this formula, a measured one (COD 1538370) in space group Pm-3m."]}, "run_times": {"this_property": ["HSE06 single point with band energies (15 atoms, 25 k-points, bands at 3 k-points): 12 s on 16 vCPUs (AMD EPYC).", "r²SCAN single point with independent-particle optics (15 atoms, 108 k-points, 127 bands, k·p interpolation between the k-points): 54 s on 4 vCPUs (AMD EPYC).", "r²SCAN single point with independent-particle optics (15 atoms, 108 k-points, 1 k-point for the optics, 40 empty bands): 19 s on 4 vCPUs (AMD EPYC).", "Together these used 8.1 vCPU-minutes."]}}